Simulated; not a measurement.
{"formula": "Zr(H2PO4)(PO4)·2H2O", "space_group": "P2_1", "property": "Seebeck coefficient against doping and temperature", "of": {"carriers": "electrons"}, "method": {"name": "Boltzmann equation at a constant relaxation time, on HSE06's bands with spin–orbit coupling, as our own script fitted them to its levels and r²SCAN's", "program": "The DFT code and BoltzTraP2 26.3.1", "known_error": "In our only tests with gaps over 1 eV in r²SCAN, on three oxides and TiCoSb, whose gaps reach 2.2 eV, it fell short of all 14 measured coefficients, typically by a third. Our checks add no k-points between the lines that a note describes, so a value can occasionally be off by several times what they show, above all where many bands cross near an edge, as in a supercell."}, "notes": ["Each mass is that of one parabolic band with as many electrons and the same conductivity or Seebeck coefficient.", "While one sign of carrier conducts, the coefficient depends on how the relaxation time changes with energy, and not on its length. The second set of values has scattering in proportion to the density of states, which in doped crystals missed measurements by more, nearly always falling short, and sometimes had the wrong sign.", "Doping only moves the Fermi level in the static crystal's bands, which is crude at 10²¹ per cm³. Phonon drag and polarons are left out, and whether the crystal can be so doped or so heated isn't calculated.", "The remaining notes are on the crystal's structure and ground state.", "The gap in r²SCAN+rVV10 is typically 20 to 30% too narrow, by our tests."], "caution": "Some of these results are doubtful; see the notes after them.", "values": {"net_doping_per_cm3": [1e+18, 1e+19, 1e+20, 1e+21], "seebeck_coefficient_microvolt_per_K": {"300 K": [-706, -507, -309, -123], "600 K": [-779, -581, -383, -190], "900 K": [-820, -622, -424, -228]}, "seebeck_coefficient_with_scattering_by_density_of_states_microvolt_per_K": {"300 K": [-685, -486, -287, -86], "600 K": [-747, -549, -351, -158], "900 K": [-797, -598, -400, -208]}, "seebeck_coefficient_by_axis_microvolt_per_K": {"best conducting": {"300 K": [-705, -507, -310, -128], "600 K": [-774, -576, -378, -182], "900 K": [-805, -607, -408, -210]}, "second": {"300 K": [-708, -509, -309, -102], "600 K": [-803, -604, -407, -225], "900 K": [-875, -677, -480, -289]}, "third": {"300 K": [null, null, null, null], "600 K": [null, null, null, null], "900 K": [null, null, null, null]}}, "conductivity_over_relaxation_time_1e18_per_ohm_m_s": {"300 K": [0.0055, 0.055, 0.54, 4.9], "600 K": [0.0043, 0.043, 0.43, 3.9], "900 K": [0.0035, 0.035, 0.35, 3.3]}, "conductivity_over_relaxation_time_by_axis_1e18_per_ohm_m_s": {"best conducting": {"300 K": [0.014, 0.14, 1.3, 12], "600 K": [0.011, 0.11, 1.1, 9.7], "900 K": [0.0083, 0.083, 0.82, 7.6]}, "second": {"300 K": [0.0029, 0.029, 0.29, 2.6], "600 K": [0.0023, 0.023, 0.23, 2.2], "900 K": [0.0023, 0.023, 0.23, 2.3]}, "third": {"300 K": [null, null, null, null], "600 K": [null, null, null, null], "900 K": [null, null, null, null]}}, "fermi_level_above_the_conduction_band_bottom_eV": {"300 K": [-0.16, -0.1, -0.04, 0.04], "600 K": [-0.37, -0.25, -0.13, 0.0], "900 K": [-0.6, -0.42, -0.24, -0.05]}, "conductivity_mass_in_electron_masses": {"300 K": [5.1, 5.1, 5.2, 5.7], "600 K": [6.5, 6.5, 6.6, 7.1], "900 K": [8.0, 8.0, 8.0, 8.5]}, "seebeck_mass_in_electron_masses": {"300 K": [5.2, 5.2, 5.1, 4.7], "600 K": [4.6, 4.6, 4.6, 4.4], "900 K": [4.2, 4.2, 4.2, 4.1]}, "highest_power_factor_over_relaxation_time_1e10_W_per_m_K2_s": {"300 K": 8.0, "600 K": 14, "900 K": 17}, "doping_at_that_power_factor_per_cm3": {"300 K": 6e+20, "600 K": 1e+21, "900 K": 1e+21}, "seebeck_coefficient_at_that_power_factor_microvolt_per_K": {"300 K": -166, "600 K": -190, "900 K": -228}, "gap_of_these_bands_eV": 6.51}, "structure": {"cell": {"a": 5.384, "b": 6.604, "c": 12.225, "beta": 101.04}, "sites": [["Zr", "2a", 0.1814, 0.0026, 0.369], ["H", "2a", -0.0576, 0.8523, 0.9711], ["H", "2a", 0.0051, 0.9206, 0.0948], ["H", "2a", 0.1675, 0.431, 0.2221], ["H", "2a", 0.111, 0.5953, 0.1274], ["H", "2a", 0.3535, 0.9218, 0.0385], ["H", "2a", 0.4847, 0.5933, 0.1855], ["P", "2a", 0.245, 0.5037, 0.4423], ["P", "2a", 0.3814, 0.4095, 0.8087], ["O", "2a", 0.0825, 0.4995, 0.5321], ["O", "2a", 0.1157, 0.4955, 0.775], ["O", "2a", 0.0649, 0.8334, 0.041], ["O", "2a", 0.1859, 0.3187, 0.3652], ["O", "2a", 0.1864, 0.6916, 0.3693], ["O", "2a", 0.2137, 0.4761, 0.1526], ["O", "2a", 0.3553, 0.175, 0.7958], ["O", "2a", 0.4678, 0.466, 0.9345], ["O", "2a", 0.4296, -0.0066, 0.257], ["O", "2a", 0.4752, 0.0027, 0.502]], "relaxed_in": "r²SCAN+rVV10", "starting_structure": "a measured one from the Crystallography Open Database"}, "ground_state": {"method": "r²SCAN+rVV10", "program": "dft", "energy_above_hull_meV_per_atom": 14, "magnetic_order": "none"}, "notes_on_the_results": {"notes": ["The electrons are so heavy that they may hop rather than move in bands, which the calculation assumes.", "The bands are r²SCAN's, corrected by a fit to HSE06's own levels at 36 k-points. Near the edges the fit misses a point that is left out of it by about 1 meV, on average.", "The bands have a gap of 6.51 eV, against a gap of 5.29 eV in r²SCAN with spin–orbit coupling.", "Within 0.3 eV of their bottom, the conduction bands have minima at the zone-boundary point k = (0, 0, 0.5) (one valley), at the zone-boundary point k = (0, 0, 0.5) (one valley, 0.06 eV higher), at a point near k = (0, 0.38, 0.5) (2 valleys, in one spin–orbit branch, 0.12 eV higher), at a point near k = (0, 0.38, 0.39) (one valley, in one spin–orbit branch, 0.13 eV higher) and further off at other points. Here k is in the reciprocal axes of the conventional cell. Valleys with a barrier of under 15 meV between them count as one. Where the coupling parts the spins, a valley that is named for a point may lie beside it. Where two bands cross, the interpolation can make the crossing look like a valley.", "The sums count the calculated bands' states within 1.2 eV of the band edges, with BoltzTraP2's limit on the Fermi function's argument (fd._FD_XMAX) set to 60. For the second set, our script finds the mean squared velocity at each energy in bins of 0.005 meV, on up to eight randomly shifted k-meshes.", "BoltzTraP2 interpolated the bands from 1,089 k-points that symmetry leaves distinct, and misses further points near the edges by about 1 meV. The crystal's lattice planes lie up to 12.0 Å apart, so each k-point near a band edge was put on a line of 16 across the zone, at right angles to those planes. As a check, the sums were repeated with lines of half as many, and with a Fourier series that is smoother from one line to the next, each time with other random shifts. That changes the given tables of Seebeck coefficients and conductivities by 2% or less, with a coefficient's size taken as at least 86 μV/K and at most 500. The values along an axis are null wherever it conducts under 2% as well as the best, since the fit's errors of a few meV can exceed the bands' own dispersion along it.", "The values without an axis are for grains of all orientations side by side. In so low a symmetry the axes are the conductivity's principal ones, which are found anew at each doping and temperature. It can conduct under 5% as well along the third as it does at best, so the coefficient there is of little use.", "The highest power factor is sought among the dopings of 10¹⁷ to 10²¹ per cm³ that give the coefficient the carriers' own sign, and leave the Fermi level within 0.5 eV of the gap. At 600 and 900 K it is still rising at one of those limits.", "The remaining notes are on the crystal's structure and ground state.", "The crystal's relaxation moved far from the starting structure."]}, "run_times": {"this_property": ["r²SCAN single point, 2 runs (38 atoms): 14 s (24 k-points) and 34 s (96 k-points) on 4 vCPUs (AMD EPYC 9R45).", "r²SCAN single point with band energies (38 atoms, 24 k-points, bands at 76 k-points): 22 s on 16 vCPUs (AMD EPYC).", "r²SCAN single point with band energies (38 atoms, 24 k-points, bands at 32 k-points): 27 s on 4 vCPUs (AMD EPYC 9R45).", "r²SCAN+SOC single point with band energies, 4 runs (38 atoms, 24 k-points): from 34 s (bands at 6 k-points) to 1.7 min (bands at 50 k-points) on 16 vCPUs, summing to 4.0 min.", "Gaussian-process model of a hybrid's correction to the bands, 3 runs: 1 to 2 s each on 4 vCPUs, summing to 5 s.", "HSE06+SOC single point with band energies, 4 runs (38 atoms, 12 k-points, light settings): from 1.9 min (bands at 6 k-points) to 4.3 min (bands at 9 k-points) on 32 vCPUs (Intel Xeon), summing to 12 min.", "r²SCAN+SOC single point with band energies, 12 runs (38 atoms, 24 k-points): from 97 s to 6.5 min (both of those: bands at 83 k-points) on 16 vCPUs (Intel Xeon), summing to 51 min.", "BoltzTraP2, band interpolation and Boltzmann transport, 3 runs (38 atoms, 40 bands): from 38 s (549 irreducible k-points) to 69 s (1,089 irreducible k-points) on 4 vCPUs (AMD EPYC), summing to 2.9 min.", "BoltzTraP2, band interpolation and search for valleys (38 atoms, 40 bands, 105 irreducible k-points): 2 s on 4 vCPUs (AMD EPYC).", "Together these used 21 vCPU-hours."]}}